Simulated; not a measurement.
{"formula": "InTeSe3", "space_group": "P2_1/m", "property": "Bader charges", "method": {"name": "r²SCAN+rVV10, with Bader's analysis of the density", "program": "our DFT code", "known_error": "In our tests on over 100 crystals, our DFT code's and VASP's mean charges of an element differed by 0.01 e in the median, and by about 0.3 e at most, in perchlorates, where our DFT code's match a calculation with all the electrons."}, "notes": ["Sites are numbered by element in the order of the structure's list, and are given only where an element's atoms differ by 0.05 e or more.", "A Bader charge is not an oxidation state: in a salt it's usually smaller, and in an alloy it also counts how the atoms share the space.", "Our own script averages the atoms' charges, and gives any maximum of the density on a bond between two like atoms of a non-metal or metalloid to those atoms.", "Electrons between the atoms, as in an electride, count as an atom's unless the density has a maximum there.", "The values leave out spin–orbit coupling."], "caution": "The crystal's structure or ground state is in some doubt; see the notes after the results.", "structure": {"cell": {"a": 6.946, "b": 3.886, "c": 10.322, "beta": 91.99}, "sites": [["In", "2e", 0.2238, 0.25, 0.0189], ["Te", "2e", 0.3396, 0.25, 0.6468], ["Se", "2e", -0.0729, 0.25, 0.8403], ["Se", "2e", 0.5812, 0.25, 0.142], ["Se", "2e", 0.7506, 0.25, 0.5204]], "relaxed_in": "r²SCAN+rVV10", "starting_structure": "a calculated one from the Alexandria database"}, "values": {"mean_charges_e": {"In": 1.21, "Te": 0.67, "Se": -0.62}, "charges_of_unlike_sites_e": {"Se1": -0.78, "Se2": -0.75, "Se3": -0.34}, "mean_basin_volumes_Å3": {"In": 16.9, "Te": 27.8, "Se": 31.5}}, "ground_state": {"method": "r²SCAN+rVV10", "program": "our DFT code", "energy_above_hull_meV_per_atom": 63, "magnetic_order": "none"}, "notes_on_the_results": {"notes": ["The remaining notes are on the crystal's structure and ground state.", "The crystal's relaxation moved far from the starting structure."]}, "run_times": {"this_property": ["Our DFT code, r²SCAN+rVV10 single point with Bader charges (10 atoms, 336 k-points): 23 s on 16 vCPUs (AMD EPYC)."]}}